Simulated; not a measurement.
{"formula": "Mg3Ni2AuIn3", "space_group": "P-62m", "property": "electric field gradients and quadrupole couplings", "method": {"name": "r²SCAN", "program": "our DFT code", "known_error": "These runs use's own PAW data, which differ from the ground state's."}, "notes": ["The gradients are for atoms at rest. Vzz is the tensor's principal value of largest size. A coupling is the size of eQVzz/h, for the isotope's tabulated quadrupole moment Q (Stone, IAEA, INDC(NDS)-0833, 2021).", "Spin–orbit coupling is left out, which can move the gradients at and beside Au and In. In our tests it moved some heavy elements' by next to nothing, and Bi's in Bi₂Se₃ by over half."], "caution": "Some of these results are doubtful; see the notes after them.", "structure": {"cell": {"a": 7.555, "c": 3.216}, "sites": [["Mg", "3f", 0.2854, 0, 0], ["Ni", "2c", "1/3", "2/3", 0], ["Au", "1b", 0, 0, 0.5], ["In", "3g", 0.6116, 0, 0.5]], "relaxed_in": "r²SCAN", "starting_structure": "a calculated one from the Alexandria database"}, "values": {"sites": {"Mg": {"Vzz_1e21_V_per_m2": -1.16, "asymmetry": 0.38, "isotope": "25Mg", "quadrupole_coupling_size_MHz": 5.56, "highest_NQR_line_MHz": 1.62}, "Ni": {"Vzz_1e21_V_per_m2": 1.67, "asymmetry": 0.0, "isotope": "61Ni", "quadrupole_coupling_size_MHz": 6.55, "highest_NQR_line_MHz": 3.27}, "Au": {"Vzz_1e21_V_per_m2": 17.5, "asymmetry": 0.0, "Vzz_axis": "along c", "isotope": "197Au", "quadrupole_coupling_size_MHz": 231, "highest_NQR_line_MHz": 115}, "In": {"Vzz_1e21_V_per_m2": -4.17, "asymmetry": 0.84, "isotope": "115In", "quadrupole_coupling_size_MHz": 77.8, "highest_NQR_line_MHz": 12.2}}}, "ground_state": {"method": "r²SCAN", "program": "our DFT code", "energy_above_hull_meV_per_atom": 103, "magnetic_order": "none"}, "notes_on_the_results": {"notes": ["By Löwdin's projections in our DFT code, Au's d orbitals hold 9.75 electrons, and dxy + dx²−y² − (dxz + dyz)/2 − dz² is −0.04, with z along the axis of Vzz. These counts move charge from anions to cations, so they compare only between sites with like neighbours, and to about 0.03 electron. A positive imbalance makes Vzz more positive, but uneven p orbitals, which aren't counted, often outweigh it.", "The gradient at Au is less sure than the known error says. Those of linear gold(I) were 11 to 38% too small, and those of square-planar gold(III) up to 1.9 mm/s off, most of all where the measured one is near zero.", "The gradient at Ni is less sure than the known error says. In our repeats of gradients over 0.3 × 10²¹ V/m² that passed our other checks, our DFT code's and VASP's sizes differed by over a quarter at 17 of 48 sites of Ni, against 4% of the sites of most other elements.", "At Mg, Ni and In, a coarser mesh of k-points may change the gradient by up to a quarter, or by 0.04 × 10²¹ V/m² where it is small.", "Where the asymmetry is near 1, Vzz's sign and axis say little."]}, "run_times": {"this_property": ["Our DFT code, r²SCAN single point with electric field gradients (9 atoms, 3,025 k-points): 2.5 min on 4 vCPUs (Intel Xeon).", "Our DFT code, r²SCAN single point with electric field gradients on a coarser k-mesh as a check (9 atoms, 1,620 k-points): 37 s on 4 vCPUs (Intel Xeon).", "Our DFT code, r²SCAN single point (9 atoms, 735 k-points): 52 s on 4 vCPUs (Intel Xeon).", "Together these used 16 vCPU-minutes."]}}